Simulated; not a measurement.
{"formula": "Ba2ZnPaS5", "space_group": "Cmc2_1", "property": "relaxed structure and formation energy", "method": {"name": "r²SCAN+rVV10", "program": "dft", "known_error": "On compounds of Pa to Cm in our tests, with or without rVV10, it missed over 50 measured formation enthalpies by 0.07 to 0.08 eV per atom and 147 volumes by 2.2% on average. Its competing phases and elements may have used any of our builds. Put on one zero, their energies agreed within 0.13 meV per atom in nine of ten, but about one magnetic run in fifty ended in another state."}, "notes": ["A learned potential took the relaxation's first steps, and DFT finished it. No distortion of lower symmetry was looked for, except any that an order of spins or orbitals brings, so the crystal may be unstable against one.", "The values with spin–orbit coupling rest on a further run, with no atom moved and the spins started along c. All the others leave it out. With Pa to Cm we haven't tested the coupling's effect on the formation energy against measurement, and it can differ much between functionals and between programs.", "The hull is built from a list of measured and predicted phases of these elements, in the same method. Most of those were relaxed by a learned potential and then loosely by DFT, which in a few left the potential's cell as it was.", "In our tests the cohesive energies of Th to Cm missed by up to 1 eV per atom.", "A label such as Ba1 counts that element's sites, in the structure's order.", "The formation energy is relative to bcc Ba, hcp Zn, tetragonal Pa and orthorhombic S₈.", "Our list of phases has no other structure of this formula, so none was compared.", "Few compounds of Pa have been made, so a missing competing phase is likelier than usual.", "A partly filled 5f shell has several states in r²SCAN, and a calculation can end in one that is up to 0.1 eV per atom above the lowest, with another gap and another ranking of the magnetic orders.", "The moments on protactinium are the spins alone, without the orbital moment, which opposes the spin and is usually as large or larger. The real moments on protactinium, and their order, may be quite different, or they may vanish.", "Protactinium has no stable isotope, so this crystal is radioactive.", "Its gap is called direct or indirect in the zone of the magnetic cell, which is twice as large as the crystal's primitive cell and folds its bands. r²SCAN puts the filled 5f levels of protactinium too high and the empty ones too low, so the real gap may be much wider than r²SCAN's.", "Its band edges weren't searched for again with spin–orbit coupling, so its gap with that may be too wide. Its two gaps alone don't show whether spin–orbit coupling has inverted the bands.", "With spin–orbit coupling a gap in r²SCAN+rVV10 is usually too narrow, unless the bands are inverted, so it needn't be nearer the real one than the gap without.", "r²SCAN+rVV10 can choose the wrong magnetic order, or give one to a crystal that really has none."], "caution": "Some of these results are doubtful; see the notes after them.", "values": {"formation_energy_eV_per_atom": -1.977, "energy_above_hull_meV_per_atom": 14, "cohesive_energy_eV_per_atom": 5.13, "band_gap_eV": 0.31, "gap_is_direct": false, "least_direct_gap_eV": 0.33, "density_g_per_cm3": 5.14, "volume_Å3_per_atom": 26.25, "magnetic_order": "antiferromagnetic", "kind_of_order_is_decided_in_this_method": true, "net_moment_μB_per_formula_unit": 0.0, "formation_energy_with_spin_orbit_eV_per_atom": -1.976, "band_gap_with_spin_orbit_eV": 0.17, "dimensions_of_bonding": 3, "is_polar": true, "nearest_neighbours_Å": {"Zn–S": 2.25, "Pa–S": 2.66, "Ba–S": 3.06}, "neighbours": {"Ba1": "8 S at 3.10 to 3.46 Å", "Ba2": "8 S (7 at 3.06 to 3.41 and 1 at 3.92 Å) [1 more S at 4.11 Å]", "Zn": "4 S (1 at 2.25, 2 at 2.40 and 1 at 2.53 Å) [ZnS₄, with angles of 99, 102, 115 and 120°]", "Pa": "6 S (1 at 2.66, 3 at 2.75 and 2 at 2.79 Å) [PaS₆ octahedron, angles 83 to 98°]", "S1": "2 Zn at 2.40 Å (120° apart), 1 Pa at 2.75 Å and 2 Ba at 3.46 and 3.92 Å", "S2": "2 Pa at 2.75 Å (98° apart) and 3 Ba (1 at 3.29 and 2 at 3.31 Å)", "S3": "1 Zn at 2.53 Å, 2 Pa at 2.79 Å and 3 Ba (1 at 3.41 and 2 at 3.46 Å)", "S4": "1 Pa at 2.66 Å and 4 Ba at 3.16 Å", "S5": "1 Zn at 2.25 Å and 4 Ba (2 at 3.06 and 2 at 3.10 Å)"}, "shortest_distances_of_other_pairs_Å": {"Zn–Pa": 3.52, "Ba–Zn": 3.9}, "lowest_mixture_of_other_formulas": [{"formula": "Ba5Pa3S12", "space_group": "P-62m", "share_of_atoms": 0.741, "formation_energy_eV_per_atom": -2.245, "structure_is_by_analogy": true}, {"formula": "ZnS", "space_group": "F-43m", "share_of_atoms": 0.119, "formation_energy_eV_per_atom": -0.973, "structure_is_from": "the Materials Project"}, {"formula": "Ba2ZnS3", "space_group": "Pnma", "share_of_atoms": 0.103, "formation_energy_eV_per_atom": -1.981, "structure_is_from": "the Materials Project"}, {"formula": "BaZn13", "space_group": "Fm-3c", "share_of_atoms": 0.037, "formation_energy_eV_per_atom": -0.219, "structure_is_from": "the Materials Project"}], "energy_above_that_mixture_meV_per_atom": 14}, "structure": {"cell": {"a": 4.145, "b": 17.796, "c": 12.811}, "sites": [["Ba", "4a", 0, 0.1114, 0], ["Ba", "4a", 0, 0.1228, 0.3601], ["Zn", "4a", 0, 0.4475, 0.255], ["Pa", "4a", 0, 0.1991, 0.6669], ["S", "4a", 0, 0.0444, 0.6615], ["S", "4a", 0, 0.2955, 0.0259], ["S", "4a", 0, 0.3115, 0.3119], ["S", "4a", 0, 0.3481, 0.678], ["S", "4a", 0, 0.4978, 0.9137]], "relaxed_in": "r²SCAN+rVV10", "before_relaxation": {"source": "a calculated one from the Alexandria database", "space_group": "Cmc2_1", "cell": {"a": 4.127, "b": 18.146, "c": 12.959}, "sites": [["Ba", "4a", 0, 0.1134, 0], ["Ba", "4a", 0, 0.1238, 0.3668], ["Zn", "4a", 0, 0.4431, 0.2543], ["Pa", "4a", 0, 0.2011, 0.6703], ["S", "4a", 0, 0.051, 0.6577], ["S", "4a", 0, 0.2943, 0.0305], ["S", "4a", 0, 0.3101, 0.3137], ["S", "4a", 0, 0.3469, 0.681], ["S", "4a", 0, 0.4999, 0.9107]]}}, "notes_on_the_results": {"notes": ["Through its 8 S, Ba1 shares faces with 3 Ba, edges with 3 Ba, 2 Zn and 3 Pa, and corners with 4 Ba, 2 Zn and 3 Pa. Through its 8 S, Ba2 shares faces with 3 Ba, edges with 3 Ba, 2 Zn and 3 Pa, and corners with 4 Ba, 1 Zn and 3 Pa. Through its 4 S, Zn shares edges with 4 Ba and 2 Pa, and corners with 3 Ba and 2 Zn (Zn–S–Zn 120°). Through its 6 S, Pa shares edges with 6 Ba, 2 Zn and 2 Pa, and corners with 6 Ba.", "Against the structure on which the magnetic orders were first compared, the lowest one's relaxation strains the crystal by up to 1.7% and shifts atoms by up to 0.06 Å."]}, "run_times": {"relaxation_and_ground_state": ["The learned potential PET-MAD, first guess at the structure, which DFT may not use (18 atoms): 19 s on 4 vCPUs (AMD EPYC).", "r²SCAN+rVV10 single point (18 atoms, 20 k-points, spin-polarised): 34 s on 4 vCPUs (Intel Xeon).", "r²SCAN+rVV10 single point, 12 runs: from 19 s (36 atoms, 60 k-points, spin-polarised, light settings) to 96 s (36 atoms, 80 k-points, spin-polarised, light settings) on 16 vCPUs, summing to 9.6 min.", "r²SCAN+rVV10 relaxation, 2 runs (spin-polarised, 7 steps): 83 s (18 atoms, 80 k-points) and 1.8 min (36 atoms, 24 k-points) on 16 vCPUs (Intel Xeon).", "r²SCAN+rVV10 single point with band energies, 3 runs (36 atoms, spin-polarised): from 70 s (12 k-points, bands at 12 k-points) to 3.7 min (48 k-points, bands at 80 k-points) on 16 vCPUs (Intel Xeon), summing to 7.0 min.", "r²SCAN+rVV10+SOC single point with band energies (36 atoms, 12 k-points, bands at 12 k-points): 2.1 min on 16 vCPUs (Intel Xeon).", "Together these used 5.9 vCPU-hours."]}}